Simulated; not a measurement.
{"formula": "GaAlS3", "space_group": "Cc", "property": "lattice thermal conductivity", "of": {"temperature_K": 600}, "method": {"name": "the phonons' Boltzmann equation with three-phonon, four-phonon and isotope scattering, and wave-like tunnelling between branches, on forces from r²SCAN", "program": "The DFT code, phono3py 4.13 and FourPhonon 1.3, with our own scripts for the force constants", "known_error": "In our test of r²SCAN near 300 K on 44 crystals that are bonded in three dimensions, it lay typically 13% above single crystals' measured values and 50% above polycrystals', and one in ten was off by a factor of 2."}, "notes": ["Ga and Al are ordered here on sites with like surroundings, over which a real sample may mix them at random. The conductivity is the ordered model's. Scattering by disorder is left out, so the disordered alloy's may be several times lower, above all where it mixes unlike masses.", "The conductivity is a mean over directions, for the perfect lattice as it is at 0 K, whether or not that survives to this temperature.", "The force constants were fitted to the forces in 142 randomly displaced supercells, with Born charges found by perturbation theory with r²SCAN.", "The strongest bonds set the cubic forces' share, which says little of a loosely held atom.", "The carriers' medians are weighted by the heat that each mode carries, and that of the free path needn't be the product of the other two. These medians follow whichever modes still carry the heat, so more scattering can raise them.", "Branches are counted from the lowest at each wavevector.", "The phonons' mesh has 990 wavevectors, and a listed mode's share of the heat is that of all its equivalent wavevectors together. The modes nearest Γ also stand for the longer waves that the mesh misses, so their shares, and those of the lowest frequencies, depend on the mesh. The four-phonon rates are sampled at random, so the lifetime and share of a mode that is scattered mostly that way can be far off.", "Tunnelling between branches is in the conductivity, and is left out of the shares of the heat and of the medians.", "An element's sites are numbered in the order in which the structure lists them.", "Wavevectors q are in the reciprocal axes of the conventional cell.", "The remaining notes are on the crystal's structure and ground state.", "The gap in r²SCAN is typically 20 to 30% too narrow, by our tests."], "caution": "The crystal's structure or ground state is in some doubt; see the notes after the results.", "values": {"conductivity_W_per_m_K": 3.7, "conductivity_by_axis_W_per_m_K": {"a": 3.8, "b": 3.0, "c": 4.8}, "principal_conductivities_W_per_m_K": [3.0, 3.2, 4.8], "isotopically_pure_conductivity_W_per_m_K": 3.7, "conductivity_in_100_nm_grains_W_per_m_K": 2.4, "conductivity_by_axis_within_one_100_nm_grain_W_per_m_K": {"a": 2.4, "b": 1.9, "c": 3.1}, "frequency_below_which_heat_is_carried_in_100_nm_grains_cm-1": {"50%": 59, "90%": 132}, "percent_of_heat_by_the_lowest_three_branches_in_100_nm_grains": 79, "lattice_thermal_diffusivity_mm2_per_s": 2.0, "isochoric_heat_capacity_MJ_per_m3_K": 1.81, "heat_carriers": {"median_free_path_nm": 45, "median_speed_km_per_s": 2.7, "median_lifetime_ps": 14, "percent_of_heat_capacity_that_carries_half_the_heat": 0.69}, "frequency_below_which_heat_is_carried_cm-1": {"50%": 46, "90%": 103}, "percent_of_heat_by_frequency_cm-1": {"0 to 20": 10, "20 to 40": 34, "40 to 60": 23, "60 to 80": 18, "80 to 100": 5, "100 to 120": 3, "120 to 140": 2, "140 to 160": 1, "over 160": 4}, "percent_of_heat_by_branch": {"1": 34, "2": 30, "3": 23, "4": 2, "5": 1, "6": 1, "7 to 30": 9}, "modes_that_carry_the_most_heat": [{"branch": 3, "at": "q = (1/5, 0, −1/9)", "equivalent_wavevectors": 2, "frequency_cm-1": 32, "speed_km_per_s": 5.1, "lifetime_ps": 38, "percent_of_heat": 2.1}, {"branch": 1, "at": "q = (1/5, 0, −1/9)", "equivalent_wavevectors": 2, "frequency_cm-1": 19, "speed_km_per_s": 2.9, "lifetime_ps": 110, "percent_of_heat": 2.0}, {"branch": 3, "at": "q = (1/5, 1/11, −1/9)", "equivalent_wavevectors": 4, "frequency_cm-1": 39, "speed_km_per_s": 4.9, "lifetime_ps": 24, "percent_of_heat": 2.0}, {"branch": 1, "at": "q = (1/5, 1/11, −1/9)", "equivalent_wavevectors": 4, "frequency_cm-1": 22, "speed_km_per_s": 2.8, "lifetime_ps": 73, "percent_of_heat": 1.9}, {"branch": 3, "at": "q = (0, 1/11, 0)", "equivalent_wavevectors": 2, "frequency_cm-1": 21, "speed_km_per_s": 4.4, "lifetime_ps": 62, "percent_of_heat": 1.9}, {"branch": 1, "at": "q = (0, 0, 1/9)", "equivalent_wavevectors": 2, "frequency_cm-1": 18, "speed_km_per_s": 2.9, "lifetime_ps": 97, "percent_of_heat": 1.8}, {"branch": 3, "at": "q = (0, 1/11, 1/9)", "equivalent_wavevectors": 4, "frequency_cm-1": 42, "speed_km_per_s": 5.3, "lifetime_ps": 18, "percent_of_heat": 1.7}, {"branch": 1, "at": "q = (0, 1/11, 0)", "equivalent_wavevectors": 2, "frequency_cm-1": 13, "speed_km_per_s": 2.7, "lifetime_ps": 150, "percent_of_heat": 1.7}], "heat_capacity_weighted_anharmonic_linewidth_percent_of_frequency": 2.5, "cubic_forces_at_classical_thermal_displacements_percent_of_harmonic": 24, "four_phonon_percent_of_heat_carrying_phonons_scattering": 18, "tunnelling_percent_of_conductivity": 5}, "structure": {"cell": {"a": 11.277, "b": 6.476, "c": 7.04, "beta": 121.31}, "sites": [["Ga", "4a", 0, 0.0996, 0], ["Al", "4a", 0.1583, 0.4325, 0.4885], ["S", "4a", 0.127, 0.09, 0.3844], ["S", "4a", 0.2933, 0.4208, 0.8701], ["S", "4a", 0.4588, 0.0887, 0.3562]], "relaxed_in": "r²SCAN", "starting_structure": "a calculated one, made by putting other elements into a structure from the Materials Project or the Crystallography Open Database and relaxing it with the learned potential PET-OMat"}, "ground_state": {"method": "r²SCAN", "program": "dft", "energy_above_hull_meV_per_atom": 10, "magnetic_order": "none"}, "notes_on_the_results": {"notes": ["The direction of the lowest principal value lies along b.", "The conductivity would be 26% higher without four-phonon scattering, and unchanged in the relaxation-time approximation.", "Our own correction for the longest sound waves, which phono3py's mesh samples poorly, gives 13% of the conductivity.", "The grains' walls are taken to scatter every phonon. The conductivity in grains includes 0.18 W/(m K) of tunnelling, which was calculated again with the walls' scattering added to the modes' widths. The values by axis within one grain include tunnelling.", "Tunnelling isn't calculated again for the mean values without four-phonon scattering and with one isotope of each element, but is held at 0.17 W/(m K).", "By the fitted force constants, the lowest optical mode at Γ is 83 cm⁻¹, with 68% of its kinetic energy on S (54% on S3 and 10% on S1) and 24% on Ga; and the lowest mode of the waves that double the cell, at q = (1/2, 1/2, 0), is 55 cm⁻¹, with 46% of its kinetic energy on S (20% on S2 and 14% on S1), 42% on Ga and 13% on Al. A mode can be low because its atoms are heavy, so these shares needn't show which atom is held most loosely.", "A separate calculation of its harmonic spectrum, by frozen waves, found no imaginary mode at its own wavevectors.", "The remaining notes are on the crystal's structure and ground state.", "The crystal lies 10 meV per atom above another structure of this formula, one built by analogy with a form of GaCrSe₃, in space group Pnma."]}, "run_times": {"this_property": ["Drawing of randomly displaced supercells: 1 s on 4 vCPUs (Intel Xeon).", "r²SCAN single point, 112 runs: from 5 s (50 atoms, 6 k-points) to 14 s (50 atoms, 12 k-points) on 16 vCPUs, summing to 17 min.", "r²SCAN single point, 34 runs (30 atoms): from 11 s (9 k-points) to 19 s (12 k-points) on 4 vCPUs (AMD EPYC), summing to 8.5 min.", "r²SCAN DFPT permittivity and Born charges with their ground state (10 atoms, 72 k-points, further k-points of its own for the field's response): 17 s on 16 vCPUs (AMD EPYC).", "phono3py and FourPhonon, phonon Boltzmann transport with three-phonon scattering and randomly sampled four-phonon processes, after a fit of force constants to given forces (10 atoms, 990 three-phonon q-points): 4.9 min on 16 vCPUs (Intel Xeon).", "Together these used 6.5 vCPU-hours."]}}